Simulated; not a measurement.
{"formula": "SnO", "space_group": "Pmn2_1", "property": "refractive index and optical absorption", "method": {"name": "r²SCAN+rVV10 by independent particles, moved to HSE06's gap, without excitons, local fields, phonons or spin–orbit coupling", "program": "dft", "known_error": "In our tests on 54 crystals with direct gaps over 1.2 eV, it missed the refractive index measured below the gap by 3% on average, while Abbe numbers were about a quarter too high, and absorption near the edge was often only half the measured."}, "notes": ["Local fields would lower the index and the absorption most for light polarised perpendicular to its layers. In our tests on four layered semiconductors, that index less the one within the layers was 0.2 to 0.6 too high, so a large birefringence may be half the real one, and a small one many times too small or of the wrong sign.", "The onsets share the error of HSE06's gap. In our tests on 31 oxides and halides of Zn, Cd, Ga, In, Ge, Sn or Sb, HSE06's gap was nearly always narrower than the measured one, by 0.55 eV on average.", "Coordinates of k are in the reciprocal axes of the conventional cell.", "The remaining notes are on the crystal's structure and ground state.", "A real form can lie above another if it is made at high pressure or temperature. DFT can also misrank two forms, as r²SCAN puts rutile above anatase, and hcp Co above bcc.", "The gap in r²SCAN+rVV10 is typically 20 to 30% too narrow, by our tests."], "caution": "Some of these results are doubtful; see the notes after them.", "structure": {"cell": {"a": 3.303, "b": 5.757, "c": 4}, "sites": [["Sn", "2a", 0, 0.2295, 0], ["O", "2a", 0, 0.8935, 0.2154]], "relaxed_in": "r²SCAN+rVV10", "starting_structure": "a calculated one from the Materials Project"}, "values": {"refractive_index_at_long_wavelengths": 2.48, "electronic_permittivity": 6.15, "refractive_index_at_589_nm": 2.73, "refractive_index_at_589_nm_by_polarisation": {"along a": 3.02, "along b": 2.58, "along c": 2.58}, "birefringence_at_long_wavelengths": 0.285, "birefringence_at_589_nm": 0.438, "abbe_number": null, "onset_of_direct_absorption_at_1_per_μm_eV": 2.77, "onset_above_band_gap_eV": 0.69, "onset_of_direct_absorption_at_10_per_μm_eV": 3.02, "direct_absorption_at_589_nm_per_μm": 0, "efficiency_of_an_ideal_solar_cell_0.5_μm_thick_by_direct_absorption_percent": 5.3}, "measured": ["Measured on SnO (P4/nmm): refractive index 2.78 (at 589 nm)."], "ground_state": {"method": "r²SCAN+rVV10", "program": "dft", "energy_above_hull_meV_per_atom": 130, "magnetic_order": "none"}, "notes_on_the_results": {"notes": ["Every transition is moved up by 0.41 eV, which makes the least direct gap 2.77 eV, as in HSE06. The band gap in HSE06 is 2.08 eV, and without phonons nothing is absorbed between the two.", "The transition across r²SCAN+rVV10's least direct gap, at a point near k = (0.39, 0.5, 0.01), is allowed: its Kane energy 2|p|²/m is 3.4 eV, as a mean over polarisations (10 along a, 0.00 along b and 0.19 along c).", "Some polarisation reaches 1 per μm at 2.77 eV, and at 3.04 eV all of them do, a spread of 0.27 eV. By axis, it is first reached at 2.77 eV along a, 3.04 eV along b and 2.97 eV along c.", "Up to 10 eV, the mean ε₂, smoothed, has peaks of 12 at 4.3 eV and 5.1 at 6.6 eV.", "The mean index rises by 0.2820 from 656 to 486 nm, for an Abbe number of 6.2, which doesn't count, since the crystal absorbs at or near those wavelengths.", "Sunlight (AM1.5G) offers 12.9 mA/cm² above the band gap of 2.08 eV, of which a film 500 nm thick on a mirror, with no reflection at its front, absorbs 3.3. With only the radiative loss of a perfect absorber with that gap, a film's efficiency would be 5.3%. That counts only direct absorption. With so indirect a gap a real film also absorbs with a phonon's help, as silicon does, and could be far more efficient.", "Spin–orbit coupling, which is left out, narrows the least direct gap by 0.08 eV, and may move the onsets by as much.", "The remaining notes are on the crystal's structure and ground state.", "Another structure of this formula, a measured one (COD 1100021) in space group P4/nmm, lies 91 meV per atom below the crystal."]}, "run_times": {"this_property": ["HSE06 single point with band energies (4 atoms, 120 k-points, bands at 5 k-points): 16 s on 16 vCPUs (AMD EPYC).", "r²SCAN+rVV10 single point with independent-particle optics, 2 runs (4 atoms, 224 k-points): 7 s (1 k-point for the optics, 8 empty bands) and 29 s (16 empty bands) on 4 vCPUs (AMD EPYC).", "Together these used 6.7 vCPU-minutes."]}}